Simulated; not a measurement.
{"material": "amorphous As₄₀Se₆₀", "family": "infrared chalcogenide glasses", "design": {"base": "As", "second": "Se", "second_percent": 60, "third": null, "third_percent": 0, "fourth": null, "fourth_percent": 0}, "nominal_atomic_percent": {"As": 40.0, "Se": 60.0}, "method": "One cell of this glass, which learned potentials quenched from the melt and DFT then relaxed. One cell's values scatter about the glass's. The melts were cooled under a load, which was chosen to bring six trial glasses near their measured densities. So fast a quench leaves more disorder than a real glass has, and the composition may really crystallise or unmix. VASP then calculated the cells in r²SCAN+rVV10 at one k-point, without spin. A cell counts as relaxed if no force is over 0.15 eV/Å. A learned potential proposes how the ions follow a strain or a field, and directions in which it slides are pinned. That can leave one cell's modulus a fifth too high. The moduli are Voigt's averages, an upper bound. Neighbours are counted within 0.4 Å of the sum of their covalent radii but not across four-membered rings, and their means are over the atoms. The mean bond length averages each kind of bond's median. The formation energy is from the elements' crystals and molecules, whose runs had their own cutoff and k-meshes, with no correction. The electrons' responses are plain r²SCAN's. The spectrum is of independent electrons on a finer mesh, with the empty bands raised by HSE06's shift. Tauc's line is fitted where α is 100,000 to 400,000 per cm. The index is at 1550 nm, from that spectrum alone. The index leaves out the defects' absorption, below the Tauc gap or under 0.25 eV in r²SCAN. A nearly gapless cell's index can be a fifth from the others'.", "check_against_measurements": {"summary": "Against measurements on chalcogenide films and glasses, this method's mean error, and its root-mean-square error in a change, were: density 3% low and 4% (32 cases, and 1 with no value); Young's modulus 14% low and 20% (32 cases); index 7% high and 11% (18 cases); dielectric constant κ 4% high and 24% (8 cases, and 2 with no value); Tauc gap 22% low and 29% (27 cases). Over amorphous materials of all sorts, they were 1% high and 2% for 50 bond lengths, and 1% high and 13% for 53 coordination numbers. Between like materials the Tauc gap did no better than predicting no change. There were too few cases to judge dielectric constant κ. No formation energy or thermal conductivity was compared.", "properties": {"density": {"bar": "met", "least_change_taken_as_resolved": "10%"}, "Young's modulus": {"bar": "missed, with an error in a change of 20%, against a bar of 13% and 44% for predicting no change", "least_change_taken_as_resolved": "22%"}, "refractive index": {"bar": "missed, with an error in a change of 11%, against a bar of 3.5% and 22% for predicting no change", "least_change_taken_as_resolved": "13%"}, "mean bond length": {"bar": "missed, with an error in a change of 2.7% among films, against a bar of 2% and 22% for predicting no change", "least_change_taken_as_resolved": "4%"}, "mean coordination number": {"bar": "missed, with an error in a change of 13% (15% among films), against a bar of 10% and 69% for predicting no change", "least_change_taken_as_resolved": "17%"}}, "failed": {"Tauc gap, between like materials": "an error in a change of 29%, against a bar of 9% and 24% for predicting no change"}}, "atoms_in_the_cell": {"As": 40, "Se": 60}, "density_g_per_cm3": 4.312, "youngs_modulus_gpa": 13.617, "mean_coordination": 2.4, "mean_bond_length_angstrom": 2.429, "formation_energy_ev_per_atom": -0.04, "static_dielectric_constant": 9.965, "refractive_index": 2.779, "tauc_gap_ev": 1.643, "bulk_modulus_gpa": 12.281, "shear_modulus_gpa": 5.177, "electronic_dielectric_constant": 7.384, "hse06_gap_between_levels_at_gamma_ev": 1.973, "failures": [], "structure_from_the_learned_potential": {"cubic_cell_side_angstrom": 14.379, "positions_angstrom": {"As": [[9.853, 1.405, 11.289], [5.509, 12.124, 0.85], [14.363, 14.248, 2.68], [8.995, 14.318, 8.111], [13.426, 6.396, 13.191], [12.348, 1.401, 8.822], [10.65, 7.921, 1.074], [8.569, 5.0, 1.082], [5.376, 4.666, 2.786], [5.762, 8.59, 1.367], [6.972, 3.002, 8.141], [0.045, 9.354, 5.607], [5.59, 8.559, 11.128], [9.643, 1.784, 0.634], [1.628, 7.014, 11.059], [4.786, 5.359, 11.117], [1.722, 12.652, 8.72], [13.286, 5.172, 5.001], [4.663, 11.967, 7.029], [11.032, 5.774, 4.158], [14.017, 9.864, 10.903], [2.923, 7.607, 6.936], [9.079, 10.852, 10.163], [7.827, 4.577, 5.152], [2.029, 4.578, 0.236], [5.326, 1.154, 0.287], [13.558, 13.217, 11.121], [3.637, 13.917, 13.736], [11.226, 11.357, 12.78], [13.115, 2.816, 5.758], [10.696, 7.79, 9.256], [9.069, 11.116, 6.673], [2.985, 10.175, 2.589], [1.869, 2.169, 0.894], [7.039, 12.044, 4.304], [11.228, 10.017, 3.945], [13.733, 11.297, 1.047], [5.74, 11.629, 11.809], [14.278, 4.006, 3.073], [10.174, 4.528, 9.359]], "Se": [[9.841, 3.663, 4.194], [1.1, 6.362, 7.875], [2.534, 11.607, 5.723], [6.388, 2.924, 4.16], [13.703, 6.302, 10.784], [1.632, 5.517, 2.416], [3.89, 13.677, 8.475], [6.831, 14.045, 1.452], [12.152, 2.265, 11.06], [6.266, 4.449, 0.546], [10.919, 9.616, 6.312], [2.468, 1.553, 13.03], [9.564, 3.712, 13.605], [8.452, 8.711, 9.217], [0.874, 0.132, 9.941], [3.76, 9.569, 0.354], [11.933, 2.217, 1.284], [11.608, 5.794, 1.798], [0.055, 13.499, 0.369], [13.531, 3.35, 8.082], [11.3, 11.452, 0.813], [4.951, 7.044, 9.377], [10.403, 6.23, 11.087], [2.454, 4.766, 11.126], [1.764, 7.925, 4.823], [3.889, 10.306, 10.958], [7.23, 9.988, 5.589], [13.075, 8.418, 3.8], [6.911, 11.814, 9.686], [13.962, 8.181, 7.727], [4.085, 12.301, 2.789], [1.043, 13.25, 6.471], [8.672, 7.103, 14.308], [6.003, 13.575, 5.889], [12.067, 9.187, 12.158], [4.977, 13.904, 11.757], [10.263, 6.15, 7.53], [10.263, 13.725, 10.104], [12.068, 0.583, 2.981], [7.815, 4.45, 9.863], [7.076, 0.864, 9.233], [4.67, 3.276, 8.913], [9.366, 12.634, 4.798], [9.822, 0.109, 13.285], [13.04, 11.542, 9.435], [4.662, 8.681, 3.532], [7.083, 6.29, 3.568], [0.966, 2.649, 4.796], [3.366, 3.74, 6.98], [3.918, 1.854, 2.144], [4.217, 5.713, 6.067], [0.594, 11.611, 12.286], [13.918, 11.965, 3.386], [7.218, 10.534, 1.365], [8.91, 10.686, 12.596], [10.24, 1.935, 7.559], [4.713, 7.132, 12.836], [14.213, 4.158, 13.749], [1.098, 7.615, 13.404], [9.464, 8.626, 3.055]]}}, "structure_relaxed_by_dft": {"cubic_cell_side_angstrom": 14.388, "positions_angstrom": {"As": [[9.824, 1.347, 11.601], [5.443, 12.023, 0.717], [0.034, 14.074, 2.832], [8.92, 14.267, 8.258], [13.39, 6.356, 13.139], [12.197, 1.453, 8.791], [10.652, 7.951, 1.053], [8.811, 4.92, 1.104], [5.529, 4.509, 2.518], [5.71, 8.516, 1.474], [7.001, 2.975, 8.128], [14.323, 9.417, 5.791], [5.598, 8.366, 11.312], [10.018, 1.712, 0.782], [1.65, 6.889, 11.032], [4.787, 5.099, 11.295], [1.647, 12.86, 8.588], [13.362, 5.301, 5.042], [4.549, 12.256, 6.81], [11.088, 5.95, 4.249], [14.005, 9.816, 10.913], [2.928, 7.685, 7.067], [8.99, 10.881, 10.208], [7.766, 4.75, 5.135], [2.063, 4.644, 0.236], [5.236, 1.009, 0.002], [13.509, 13.203, 11.116], [3.415, 13.802, 13.764], [11.172, 11.302, 12.781], [13.107, 2.917, 5.687], [10.604, 7.867, 9.126], [9.062, 11.2, 6.726], [2.987, 10.189, 2.649], [1.929, 2.23, 0.961], [7.085, 12.117, 4.223], [11.204, 10.106, 3.946], [13.803, 11.305, 0.96], [5.573, 11.6, 11.75], [0.026, 4.197, 3.088], [10.22, 4.55, 9.11]], "Se": [[9.881, 3.837, 4.368], [1.091, 6.316, 7.843], [2.349, 11.969, 5.597], [6.414, 2.978, 4.185], [13.73, 6.181, 10.73], [1.82, 5.646, 2.441], [3.818, 13.93, 8.315], [6.864, 13.947, 1.063], [11.842, 2.564, 10.921], [6.669, 4.007, 0.435], [10.888, 9.685, 6.317], [2.324, 1.491, 13.085], [10.078, 3.645, 13.762], [8.358, 8.762, 9.249], [0.797, 0.199, 10.009], [3.716, 9.458, 0.435], [12.133, 2.207, 1.852], [11.7, 5.897, 1.901], [14.338, 13.598, 0.461], [13.425, 3.398, 8.031], [11.341, 11.351, 0.812], [5.072, 6.777, 9.575], [10.502, 6.185, 10.891], [2.412, 4.623, 11.175], [1.799, 8.19, 4.967], [3.88, 10.056, 10.965], [7.194, 10.111, 5.611], [13.087, 8.49, 3.888], [6.849, 11.884, 9.691], [13.92, 8.087, 7.829], [4.093, 12.336, 2.722], [0.917, 13.628, 6.41], [8.773, 6.988, 14.251], [6.017, 13.766, 5.702], [11.999, 9.122, 12.095], [4.358, 13.665, 11.537], [10.075, 6.314, 7.379], [10.233, 13.757, 10.243], [12.137, 0.339, 3.288], [7.931, 4.344, 9.865], [6.955, 0.844, 9.256], [4.688, 3.369, 8.853], [9.391, 12.686, 4.828], [10.726, 0.138, 13.463], [13.071, 11.529, 9.418], [4.706, 8.797, 3.675], [7.155, 6.248, 3.306], [0.98, 2.699, 4.779], [3.431, 3.881, 6.903], [4.081, 1.792, 2.019], [4.228, 5.879, 6.009], [0.478, 11.582, 12.349], [13.992, 11.752, 3.359], [7.179, 10.458, 1.301], [8.843, 10.688, 12.654], [10.128, 1.85, 7.473], [4.727, 6.886, 12.989], [14.189, 4.186, 13.945], [1.064, 7.562, 13.345], [9.463, 8.668, 3.039]]}}, "run_times": ["melt and quench on a learned NEP in LAMMPS, and an anneal on PET-MAD-S 1.6, 6 runs (100 atoms): 1,158 to 1,281 s each on 4 vCPUs (AMD EPYC).", "r²SCAN+rVV10 relaxation in VASP, 6 runs (100 atoms): 591 to 2,623 s each on 16 vCPUs (AMD EPYC, Intel Xeon).", "r²SCAN response to a field in VASP, 3 runs (100 atoms): 1,380 to 2,401 s each on 16 vCPUs (AMD EPYC, Intel Xeon).", "r²SCAN+rVV10 force constants in VASP, 3 runs (100 atoms): 415 to 450 s each on 16 vCPUs (AMD EPYC, Intel Xeon).", "r²SCAN+rVV10 elastic constants in VASP, 6 runs (100 atoms): 533 to 1,051 s each on 16 vCPUs (AMD EPYC, Intel Xeon).", "HSE06 levels in VASP, 4 runs (100 atoms): 165 to 238 s each on 16 vCPUs (AMD EPYC, Intel Xeon).", "r²SCAN optical spectrum in VASP, 4 runs (100 atoms): 398 to 748 s each on 16 vCPUs (AMD EPYC, Intel Xeon).", "r²SCAN response to a field in VASP, with no result: 75 s on 16 vCPUs (AMD EPYC)."]}